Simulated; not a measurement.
{"fragment": "SiCl2", "formula": "SiCl2", "covered_by": "CH*, 4 in the cell, or 3.2 a nm²", "face": "tetragonal MoSi₂(112)", "about": "Part of a network of reactions for the thermal atomic layer deposition of MoSi2 on itself. The slab was cut from the crystal at rev-vdW-DF2's lattice (a = 3.215, c = 7.867 Å), and is 8.3 Å thick, with its lowest 57% of atoms held and Si outermost. In rev-vdW-DF2 it had the lowest surface energy of 19 endings of 9 low-index faces that aren't polar, each in its smallest cell, at chemical potentials midway between those of the film's equilibria with its two neighbouring solids. In rev-vdW-DF2's tests of this slab with Cl, CO and an adatom, a finer k-mesh than the energies' moved an energy of adsorption by up to 0.02 eV (1.8%), a wider cell (where the site was the same) by 0.03 eV (2.3%), and more held layers by 0.09 eV (7.4%), where the percentages are of those energies' mean size. Its outer atoms shift off their symmetric places, in patterns that lie within 0.02 eV a cell of one another. The film is taken to be this form of the crystal, though it may grow in another, or be amorphous.", "method": "Plane-wave PAW DFT in our DFT code. rev-vdW-DF2 made the structures and vibrations, from starts that learned potentials proposed, and r²SCAN+rVV10, optB88-vdW and RPBE are single points on those structures. optB88-vdW is close kin to rev-vdW-DF2, so their agreement shows little. RPBE has no dispersion, so it binds large fragments too weakly, to the slab and to each other. A star marks what is adsorbed. Energies are electronic, with no zero-point energy unless they say so. PET-MAD ran with D3 dispersion. The slab is Mo24Si60, with its lowest 48 atoms held, in a cell of 1.24 nm² by 25 Å, with a dipole correction. Its k-mesh is 2×2 shifted for structures and 3×3 for energies, which are extrapolated from a Gaussian smearing of 0.2 eV. Each energy had a search for lower electronic states. rev-vdW-DF2's also tested for a magnet, and the other methods have spin only where it found one. In a bond or a structure the slab's atoms are marked (s) and the layer's (l), and z is from the slab's highest atom under the layer alone. Atoms count as bonded within 1.22 times the sum of their covalent radii plus 0.1 Å, and hollows of different stacking aren't told apart. Wavenumbers are with the slab held still, so by the reduced mass the stretch of a bond to one of its atoms is too low, by up to about half where that atom is much the lighter. The layer is held still too, so the stretch of a heavy atom's bond to one of its light atoms can be several times too low. The layer's copies are spectators, and whatever the equation names is added to them. Every structure has that same count, which stay whole on the slab but are arranged anew, and its energy is taken against the layer alone, as its own search arranged it, which needn't be the lowest way. What is added can squeeze the spectators into the rest of a small cell, which can cost more than on a wide face at this coverage. Only a metal atom that is added, bare or in a complex, may bond to spectators, and not if one of its ligands is their like. Any other bond to one counts as another species, and so as another step. Whether such a layer would form, or last at a process's temperature, isn't tested here.", "the_layer_alone_in_rev-vdW-DF2": {"copies_by_their_bonds": {"C to 1 Mo and 2 Si": 4}}, "known_errors": ["Against 9 binding energies of H, O and small molecules on Ru, Rh and Ir, derived from measurements, the mean absolute error was 0.33 eV (29% of the mean size) in rev-vdW-DF2, 0.49 (43%) in r²SCAN+rVV10, 0.33 (29%) in optB88-vdW and 0.29 (25%) in RPBE. In rev-vdW-DF2, all of them were too strong. RPBE's error is mostly that of NH₃ and two alkanes, which it binds too weakly or not at all. In rev-vdW-DF2, 7 differences between them of over 0.2 eV (0.61 on average) were 25% off, and 100% had the right sign. So rev-vdW-DF2 missed our pass mark (0.2 eV and 25%, with differences under 50% off and 85% right in sign). Trends between faces are barely tested. No measured case had a halogen, a precursor or a large ligand, or was on Mo or a compound.", "That check is of clean faces. Among spectators only two values were checked, water's binding among O on Ru and CO's barrier to burning among O on Rh (with 0.44 of a layer, against the measured 0.5), and the mean absolute error was 0.18 eV (20% of the mean size) in rev-vdW-DF2, 0.33 (37%) in r²SCAN+rVV10, 0.18 (21%) in optB88-vdW and 0.27 (30%) in RPBE. These are too few for a pass.", "A lower arrangement may exist. A fragment that is no step's reactant has seldom had such a start.", "Of 161 random states and tops on covered faces, a search twice as long from another seed found one lower by over 0.1 eV for 29 (18%), by 1.12 eV at most, and only a higher one for 25. It found one for 1 of the 2 that had none.", "In 14 random cases with no spin in the narrower cells, VASP's r²SCAN+rVV10 gave the saddles' heights over their two ends within 0.008 eV of this program's on average (1.0% of their mean size), and 0.04 eV at worst."], "search": "The learned potential PET-MAD relaxed 56 starts, and then 32 changes to the lowest. Some were set aside, as it broke up (5 starts); it bonded to a spectator (2 starts). Another learned potential relaxed the lowest again. DFT relaxed 5 of the proposed structures.", "reaction": "SiCl2(g) → SiCl2*", "its_energy_eV": {"covered": {"rev-vdW-DF2": -2.39, "r²SCAN+rVV10": -2.71, "optB88-vdW": -2.44, "RPBE": -1.78, "range": "0.93 eV, 40% of their mean size (0.32 eV without RPBE)", "signs": "agree"}, "clean": {"rev-vdW-DF2": -2.14, "r²SCAN+rVV10": -2.51, "optB88-vdW": -2.11, "RPBE": -1.42}}, "rise_from_the_clean_face_eV": {"rev-vdW-DF2": -0.25, "r²SCAN+rVV10": -0.2, "optB88-vdW": -0.33, "RPBE": -0.37, "range": "0.17 eV, 59% of their mean size (0.13 eV without RPBE)", "signs": "agree"}, "in_rev-vdW-DF2": {"bonded": "Si to 3 Si", "bonded_on_the_clean_face": "Si to 1 Mo and 1 Si", "bonds_to_the_slab_Å": {"Si2–Si(s)": [2.41, 2.42, 2.87]}, "own_bonds_Å": {"Cl1–Si2": 2.09, "Si2–Cl3": 2.11}, "bader_charge_e": -0.25, "bader_charges_e": {"Cl1": -0.74, "Si2": 1.23, "Cl3": -0.74}, "work_function_eV": {"the_layer_alone": 4.19, "with_it": 4.72}, "wavenumbers_cm-1": "30 71 75 101 124 208 315 463 499", "to_the_nearest_spectators_Å": ["Cl3–H(l) 3.59", "Si2–C(l) 3.65", "Cl3–H(l) 3.70"], "structure_Å": "Cl1 0.00 0.00 3.02; Si2 1.16 1.15 1.72; Cl3 2.44 2.36 2.88; Si(s) 0.15 0.07 -0.74; Si(s) -0.23 2.49 0.27; Si(s) 2.36 -0.17 0.10; H(l) 5.30 0.67 1.52; C(l) -2.05 2.40 0.52; H(l) 0.74 5.36 1.53"}, "doubts": ["Some of these results are doubtful; see the notes after them."], "notes_on_the_results": {"doubts": ["SiCl2*, with the layer, moves an atom of the slab by about 0.96 Å, so it doesn't simply lie on the face as that was cut."]}, "run_times": ["a search for a fragment's layers with the learned potential PET-MAD (120 atoms): 2,987 s on 16 vCPUs (AMD EPYC).", "anneals by molecular dynamics, and relaxations with a learned potential, and not DFT (92 atoms): 129 s on one shared H100.", "relaxations with a learned potential, and not DFT, 2 runs (92 to 95 atoms): 1 s each on one shared H100.", "rev-vdW-DF2 relaxation of a slab in our DFT code, 10 runs (92 to 95 atoms): 74 to 381 s each on 16 vCPUs (AMD EPYC, Intel Xeon).", "rev-vdW-DF2 single point on a slab in our DFT code, with a search for lower electronic states, 3 runs (92 to 95 atoms): 34 to 569 s each on 16 vCPUs (AMD EPYC, Intel Xeon).", "a search for a fragment's poses with the learned potential PET-MAD (87 atoms): 510 s on 16 vCPUs (AMD EPYC).", "a search for a fragment's poses among spectators with the learned potential PET-MAD (95 atoms): 178 s on 16 vCPUs (Intel Xeon).", "r²SCAN+rVV10 single point on a slab in our DFT code, with a search for lower electronic states, 2 runs (92 to 95 atoms): 145 to 186 s each on 16 vCPUs (AMD EPYC).", "optB88-vdW single point on a slab in our DFT code, with a search for lower electronic states, 2 runs (92 to 95 atoms): 40 to 59 s each on 16 vCPUs (AMD EPYC).", "RPBE single point on a slab in our DFT code, with a search for lower electronic states, 2 runs (92 to 95 atoms): 40 to 47 s each on 16 vCPUs (AMD EPYC).", "rev-vdW-DF2 force constants of an adsorbate by finite differences in our DFT code (95 atoms): 244 s on 16 vCPUs (AMD EPYC)."]}